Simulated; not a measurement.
{"formula": "Ag4ZnCl6", "space_group": "Cc", "property": "electric field gradients and quadrupole couplings", "method": {"name": "r²SCAN+rVV10", "program": "dft", "known_error": "In our tests on 74 crystals, 83 quadrupole couplings of various elements lay typically 10% from the measured ones, and within 25% four times in five, though small ones can be far off."}, "notes": ["The gradients are for atoms at rest. Vzz is the tensor's principal value of largest size. A coupling is the size of eQVzz/h, for the isotope's tabulated quadrupole moment Q (Stone, IAEA, INDC(NDS)-0833, 2021). A site's number counts its element's sites in the structure's order.", "The remaining notes are on the crystal's structure and ground state.", "r²SCAN+rVV10 puts Cu's and Ag's filled d levels too high, so such a compound's gap is typically 1 to 2 eV too narrow, and can close."], "caution": "Some of these results are doubtful; see the notes after them.", "values": {"sites": {"Ag1": {"Vzz_1e21_V_per_m2": 4.85, "asymmetry": 0.24}, "Ag2": {"Vzz_1e21_V_per_m2": -6.31, "asymmetry": 0.74}, "Ag3": {"Vzz_1e21_V_per_m2": -4.61, "asymmetry": 0.62}, "Ag4": {"Vzz_1e21_V_per_m2": -2.69, "asymmetry": 0.82}, "Zn": {"Vzz_1e21_V_per_m2": 1.73, "asymmetry": 0.83, "isotope": "67Zn", "quadrupole_coupling_size_MHz": 5.1, "highest_NQR_line_MHz": 1.39}, "Cl1": {"Vzz_1e21_V_per_m2": 4.04, "asymmetry": 0.67, "Vzz_axis": "towards a neighbouring Zn", "isotope": "35Cl", "quadrupole_coupling_size_MHz": 7.97, "highest_NQR_line_MHz": 4.27}, "Cl2": {"Vzz_1e21_V_per_m2": 4.83, "asymmetry": 0.43, "Vzz_axis": "towards a neighbouring Zn", "isotope": "35Cl", "quadrupole_coupling_size_MHz": 9.53, "highest_NQR_line_MHz": 4.91}, "Cl3": {"Vzz_1e21_V_per_m2": 7.38, "asymmetry": 0.54, "Vzz_axis": "at 13° to its shortest bond (to Zn)", "isotope": "35Cl", "quadrupole_coupling_size_MHz": 14.6, "highest_NQR_line_MHz": 7.63}, "Cl4": {"Vzz_1e21_V_per_m2": -3.49, "asymmetry": 0.53, "Vzz_axis": "at 73° to its shortest bond (to Ag)", "isotope": "35Cl", "quadrupole_coupling_size_MHz": 6.9, "highest_NQR_line_MHz": 3.61}, "Cl5": {"Vzz_1e21_V_per_m2": 7.61, "asymmetry": 0.88, "Vzz_axis": "towards a neighbouring Zn", "isotope": "35Cl", "quadrupole_coupling_size_MHz": 15.0, "highest_NQR_line_MHz": 8.43}, "Cl6": {"Vzz_1e21_V_per_m2": -4.28, "asymmetry": 0.47, "Vzz_axis": "at 51° to its shortest bond (to Ag)", "isotope": "35Cl", "quadrupole_coupling_size_MHz": 8.45, "highest_NQR_line_MHz": 4.38}}}, "structure": {"cell": {"a": 12.082, "b": 7.107, "c": 12.525, "beta": 106.99}, "sites": [["Ag", "4a", 0, 0.0548, 0], ["Ag", "4a", 0.1511, 0.2911, 0.337], ["Ag", "4a", 0.3017, 0.3294, 0.6965], ["Ag", "4a", 0.3539, 0.1183, 1.0276], ["Zn", "4a", 0.0629, 0.2365, 0.762], ["Cl", "4a", 0.0896, 0.493, 0.6626], ["Cl", "4a", 0.1524, -0.003, 0.1962], ["Cl", "4a", 0.1488, 0.2865, 0.9438], ["Cl", "4a", 0.3244, 0.2425, 0.5049], ["Cl", "4a", 0.3713, 0.3046, 0.2166], ["Cl", "4a", 0.453, 0.2527, 0.883]], "relaxed_in": "r²SCAN+rVV10", "starting_structure": "a calculated one from the Alexandria database"}, "ground_state": {"method": "r²SCAN+rVV10", "program": "dft", "energy_above_hull_meV_per_atom": 41, "magnetic_order": "none"}, "notes_on_the_results": {"notes": ["By Löwdin's projections, Cl2's p orbital along the axis of Vzz holds 1.83 electrons, and the two across it 1.90 each on average; Cl3's p orbital along the axis of Vzz holds 1.81 electrons, and the two across it 1.91 each on average; Cl5's p orbital along the axis of Vzz holds 1.81 electrons, and the two across it 1.91 each on average. These counts move charge from anions to cations, so they compare only between sites with like neighbours, and to about 0.03 electron. In our tests an imbalance of under 0.2 electron followed the gradient poorly.", "Where the asymmetry is near 1, Vzz's sign and axis say little.", "The remaining notes are on the crystal's structure and ground state.", "The crystal's relaxation moved far from the starting structure."]}, "run_times": {"this_property": ["r²SCAN+rVV10 single point with electric field gradients (22 atoms, 72 k-points): 28 s on 16 vCPUs (Intel Xeon).", "r²SCAN+rVV10 single point (22 atoms, 72 k-points): 41 s on 16 vCPUs (Intel Xeon).", "Together these used 18 vCPU-minutes."]}}